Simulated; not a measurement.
{"formula": "LuFe2Si2", "space_group": "I4/mmm", "property": "optical response and colour of a metal", "method": {"name": "r²SCAN", "program": "dft", "known_error": "In our tests on 21 metals, its reflectance near 633 nm missed the measured one by 4 percentage points in the median, but by 19 to 28 in copper, TiN and AuAl₂, and in an earlier test by 38 in VN."}, "notes": ["The spectrum is that of independent particles, without local fields or spin–orbit coupling. The free electrons' damping isn't calculated, but taken as 0.1 eV. The transitions between bands are smeared by 0.1 eV, and their lifetimes, which would smooth peaks and dips, are left out.", "A reflectance is a flat surface's at normal incidence, and the colour is that of its mirror reflection in daylight. They and ε are means over polarisations. The film is free-standing and has that mean ε, and the sunlight is AM1.5G. The sphere is far smaller than the wavelength, and a value for a range is a mean over photon energy. The dip is the lowest clear local minimum from 390 to 750 nm, and its place is only rough.", "These are the figures of the magnetic order that is given, and can change much with that order. The plasma energy and colour can be far off if the moments are false.", "The lowest plasmon is taken as the first energy at which ε₁ rises through zero with an ε₂ under 2, or under 5 if that zero is sharp. The strongest peak of energy loss can lie far higher. Over 8 eV ε₁ often grazes zero, so the plasmon can be many eV wide, and another zero could have counted. Its energy hasn't been tested against measurement.", "The remaining notes are on the crystal's structure and ground state.", "r²SCAN can give a metal moments that are too large, or that the real one lacks, and can choose the wrong order."], "caution": "The crystal's structure or ground state is in some doubt; see the notes after the results.", "structure": {"cell": {"a": 3.788, "c": 10.427}, "sites": [["Lu", "2a", 0, 0, 0], ["Fe", "4d", 0, 0.5, 0.25], ["Si", "4e", 0, 0, 0.388]], "relaxed_in": "r²SCAN", "starting_structure": "a calculated one from the Materials Project"}, "values": {"unscreened_plasma_energy_of_free_electrons_eV": 4.15, "least_unscreened_plasma_energy_over_polarisations_eV": 3.62, "polarisation_of_plasmon_and_onset": "along c", "lowest_plasmon_eV": 17.49, "interband_onset_eV": null, "reflectance_percent": {"450 nm": 39, "550 nm": 47, "633 nm": 48, "650 nm": 49}, "permittivity_at_633_nm": {"ε1": 1.3, "ε2": 15}, "dip_in_reflectance": {"wavelength_nm": 430, "reflectance_percent": 38}, "interband_ε2": {"0.5 eV": 41, "0.75 eV": 32, "1 eV": 27, "1.25 eV": 23, "1.5 eV": 20, "2 eV": 15, "3 eV": 11, "5 eV": 8.5}, "colour_CIELAB": {"L*": 74, "a*": -2, "b*": 7, "C*": 7}, "sunlight_absorbed_by_an_opaque_piece_percent": 47, "daylight_through_a_10_nm_film_percent": 31, "width_of_hyperbolic_range_eV": 0.0, "absorption_of_a_small_sphere_in_water_um2_per_um3": {"400 to 700 nm": 18, "700 to 1350 nm": 6.4}, "mean_interband_ε2_from_800_to_2500_nm": 28}, "ground_state": {"method": "r²SCAN", "program": "dft", "energy_above_hull_meV_per_atom": 0, "magnetic_order": "ferromagnetic"}, "notes_on_the_results": {"notes": ["The free electrons' plasma energy is 4.15 eV (3.6 across c and 5.0 along c). The plasmon is given for light polarised along c, where the crystal conducts best. That polarisation's ε₁ first rises through zero at 2.03 eV, but with an ε₂ of 11 that is too damped to count as a plasmon. The lowest zero that is sharp, or has little loss, is the plasmon at 17.49 eV.", "For light polarised along c, the ε₂ of the transitions between bands is already over 1 at 0.3 eV, the lowest energy that is looked at, so no onset is given. A clear window, in which it stays under 1 just above the plasmon, is looked for only where the plasmon lies under 5 eV.", "At 633 nm, by axis, ε is 2.3 + 18i across c and −0.70 + 11i along c. Depending on the polarisation, it reflects 50% across c and 45% along c, a contrast of 4 points by the unrounded values.", "The absorption of a small sphere of it in water has no strong, clear peak between 0.5 and 5 eV, but rises to 53 μm² per μm³ by 5 eV. The sphere's plasmon needs ε₁ near −3.5 and a small ε₂.", "From 0.97 eV to 2.02 eV, ε₁ is negative for one polarisation and positive for another, and that is the widest of several such stretches. But to count as hyperbolic it has to be larger in size than ε₂ in both, and no such range is 0.05 eV wide. Within that stretch it comes nearest at 1.20 eV, where ε is 4.9 + 25i across c and −16 + 23i along c.", "The remaining notes are on the crystal's structure and ground state.", "Learned potentials relaxed some other structures of this formula and put them higher, and DFT didn't calculate them, so one may still be lower."]}, "run_times": {"this_property": ["r²SCAN single point with independent-particle optics (5 atoms, 1,200 k-points, 39 empty bands, spin-polarised): 32 min on 4 vCPUs (AMD EPYC)."]}}